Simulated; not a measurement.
{"formula": "Y3Rh7Cu2", "space_group": "R-3m", "property": "orbital make-up of the electronic states", "method": {"name": "r²SCAN, with Löwdin's projections of the states", "program": "our DFT code", "known_error": "In our tests on 61 crystals, our DFT code and VASP agreed within 0.05 eV on a centre and 1 point on a share nine times in ten, but another choice of orbitals often changes a share by 10 to 60% of itself, and typically moves a centre by 0.1 eV, or by 0.3 for an early metal's d and 0.7 for a metal's p."}, "notes": ["Our DFT code projects the states on free atoms' orbitals, made orthogonal by Löwdin's method, and our own script averages over energy, so counts and shares are approximate.", "A shell's centre is the mean energy of the middle 80% of its filled states, over all its element's atoms, and its marks are the means around their 10% and 90% points. Its count includes its share of the bonds, so a formally empty shell has one too.", "Energies are from the Fermi level, and states are counted down to −12 eV, or −17 for Y 4d. A shell may have gaps between its marks, so its centre is a mean and needn't be a level. Weight in a distant band can pull a mark far out, and the centre too.", "Densities of states are of both spins, and are converged to about 5%, except beside narrow peaks and in dips. Those at the Fermi level are averaged over about 0.1 eV, so beside a steep edge they take in its tail.", "The rest of the states lies in shells that aren't named, such as most elements' outer s, or in no orbital, as between the atoms. Most metals' empty p shells aren't projected on, so their neighbours' counts and shares take in part of that weight.", "The d shell of Y is wide enough to take in part of the neighbours' states, so its weight in the filled states and at the Fermi level can be too high."], "structure": {"cell": {"a": 5.255, "c": 25.128}, "sites": [["Y", "3a", 0, 0, 0], ["Y", "6c", 0, 0, 0.1401], ["Rh", "3b", 0, 0, 0.5], ["Rh", "18h", 0.1649, 0.8351, 0.2514], ["Cu", "6c", 0, 0, 0.3339]], "relaxed_in": "r²SCAN", "starting_structure": "a calculated one from the Alexandria database"}, "values": {"filled_shells": {"Y 4d": {"electrons_per_atom": 2.0, "centre_eV": -2.57, "lower_mark_eV": -4.5, "upper_mark_eV": -0.7}, "Rh 4d": {"electrons_per_atom": 8.3, "centre_eV": -2.56, "lower_mark_eV": -4.5, "upper_mark_eV": -0.6}, "Cu 3d": {"electrons_per_atom": 9.7, "centre_eV": -2.95, "lower_mark_eV": -4.2, "upper_mark_eV": -1.5}}, "states_at_the_fermi_level_per_eV_per_atom": 0.59, "mean_states_per_eV_per_atom_in_ranges_from_the_fermi_level": {"−1.5 to 0 eV": 1.21, "−0.3 to 0 eV": 0.81, "0 to 0.3 eV": 0.44, "0 to 1.5 eV": 0.57}, "shares_at_the_fermi_level_percent": {"Rh 4d": 74, "Y 4d": 11, "Cu 3d": 6, "the rest": 9}, "states_at_the_fermi_level_per_eV_per_atom_of_its_element": {"Y 4d": 0.26, "Rh 4d": 0.75, "Cu 3d": 0.22}}, "ground_state": {"method": "r²SCAN", "program": "our DFT code", "energy_above_hull_meV_per_atom": 6, "magnetic_order": "none"}, "notes_on_the_results": {"notes": ["Within 1.5 eV of the Fermi level the density of states, per eV and atom and averaged over about 0.1 eV, is highest (1.47) at −1.05 eV. Within 1.5 eV of the Fermi level it is lowest (0.32) at +1.10 eV."]}, "run_times": {"this_property": ["Our DFT code, r²SCAN single point with density of states (12 atoms, 8×8×8 k-mesh, 15×15×15 k-mesh for the density of states): 25 s on 16 vCPUs (AMD EPYC)."]}}